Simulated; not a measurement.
{"formula": "Li2SnS3", "space_group": "C2/c", "property": "Mössbauer parameters", "of": {"nucleus": "119Sn"}, "method": {"name": "r²SCAN", "program": "dft", "known_error": "In our tests its isomer shifts missed 27 measured ones by 0.12 mm/s on average, and its splittings were typically a quarter off, and too large for tin(II)."}, "notes": ["The parameters are for atoms at rest. Velocities are for the γ ray of 23.87 keV. The splitting has the sign of eQVzz, for the excited level's tabulated quadrupole moment Q of −132 mb (Stone, IAEA, INDC(NDS)-0833, 2021). A site's number counts its element's sites in the structure's order.", "The isomer shift is against CaSnO₃ or SnO₂, from the density at the nucleus by a straight line that is fitted to the measured shifts of 27 sites. How well it ranks similar crystals hasn't been tested.", "Spin–orbit coupling is left out, which can move the gradients at and beside Sn. In our tests it moved some heavy elements' by next to nothing, and Bi's in Bi₂Se₃ by over half.", "The remaining notes are on the crystal's structure and ground state.", "The crystal lies 8 meV per atom above another structure of this formula, one built by analogy with a form of Li₂SnSe₃, in space group Cc.", "A real form can lie above another if it is made at high pressure or temperature. DFT can also misrank two forms, as r²SCAN puts rutile above anatase, and hcp Co above bcc.", "The gap in r²SCAN is typically 20 to 30% too narrow, by our tests."], "values": {"sites": {"Sn1": {"isomer_shift_mm_per_s": 1.04, "quadrupole_splitting_mm_per_s": 0.06, "Vzz_1e21_V_per_m2": -0.68, "asymmetry": 0.47, "Vzz_axis": "at 13° to its shortest bond (to S)"}, "Sn2": {"isomer_shift_mm_per_s": 1.04, "quadrupole_splitting_mm_per_s": -0.05, "Vzz_1e21_V_per_m2": 0.61, "asymmetry": 0.5, "Vzz_axis": "at 77° to its shortest bond (to S)"}}, "mean_isomer_shift_mm_per_s": 1.04}, "structure": {"cell": {"a": 6.42, "b": 11.128, "c": 12.447, "beta": 99.88}, "sites": [["Li", "4c", 0.25, 0.25, 0], ["Li", "4e", 0, 0.5827, 0.25], ["Li", "8f", 0.2432, 0.0852, 0.5], ["Sn", "4e", 0, 0.2501, 0.25], ["Sn", "4e", 0, 0.9165, 0.25], ["S", "8f", 0.1119, 0.0828, 0.1306], ["S", "8f", 0.1346, 0.4079, 0.1287], ["S", "8f", 0.1351, 0.2424, 0.6305]], "relaxed_in": "r²SCAN", "starting_structure": "a measured one from the Crystallography Open Database"}, "ground_state": {"method": "r²SCAN", "program": "dft", "energy_above_hull_meV_per_atom": 8, "magnetic_order": "none"}, "notes_on_the_results": {"notes": ["By Löwdin's projections, Sn1's valence shell holds 1.13 s and 1.98 p electrons, of which the p orbital along the axis of Vzz holds 0.66 electrons, and the two across it 0.66 each on average; Sn2's valence shell holds 1.13 s and 1.98 p electrons, of which the p orbital along the axis of Vzz holds 0.66 electrons, and the two across it 0.66 each on average. These counts move charge from anions to cations, so they compare only between sites with like neighbours, and to about 0.03 electron. In our tests an imbalance of under 0.2 electron followed the gradient poorly. In a few test crystals an s electron was worth about +3.6 mm/s of shift, and a p electron −0.4."]}, "run_times": {"this_property": ["r²SCAN single point with electric field gradients (24 atoms, 105 k-points): 10 s on 16 vCPUs (AMD EPYC).", "r²SCAN single point (24 atoms, 105 k-points): 14 s on 16 vCPUs (AMD EPYC).", "Together these used 6.4 vCPU-minutes."]}}